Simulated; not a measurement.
{"formula": "Na2Eu2Ti3O10", "space_group": "I4/mmm", "property": "barrier to an atom's migration", "of": {"atom": "Na", "mechanism": "interstitial", "path": "the easiest"}, "method": {"name": "a search for hops in the learned potential PET-OMat, which gave no path to be calculated in r²SCAN", "program": "UPET 0.3.1 and ASE 3.30", "known_error": "For self-interstitials in our tests, plain r²SCAN was within 0.06 eV of the measured barrier in four pure metals, and 0.8 eV above it in platinum."}, "notes": ["Within one search, any second potential only recalculates the energies, with no atom moved, and its figures aren't given here.", "The remaining notes are on the crystal's structure and ground state.", "r²SCAN can make the volume of a compound of divalent Eu 5% too small. It also binds trivalent Eu too weakly, by about 0.6 eV for each Eu atom beyond its usual error, in our test against measurement.", "r²SCAN can choose the wrong magnetic order in a metal."], "caution": "Some of these results are doubtful; see the notes after them.", "structure": {"cell": {"a": 3.82, "c": 28.251}, "sites": [["Na", "4e", 0, 0, 0.2885], ["Eu", "4e", 0, 0, 0.4248], ["Ti", "2a", 0, 0, 0], ["Ti", "4e", 0, 0, 0.1463], ["O", "4c", 0, 0.5, 0], ["O", "4e", 0, 0, 0.0674], ["O", "4e", 0, 0, 0.208], ["O", "8g", 0, 0.5, 0.1317]], "relaxed_in": "r²SCAN", "starting_structure": "a calculated one from the Materials Project"}, "values": {"barrier_eV": null}, "ground_state": {"method": "r²SCAN", "program": "dft", "energy_above_hull_meV_per_atom": 59, "magnetic_order": "ferromagnetic", "kind_of_order_is_decided_in_this_method": false}, "notes_on_the_results": {"notes": ["No barrier is given, since the perfect crystal is unstable in the learned potential PET-OMat: relaxed from small random shifts, its atoms end up to 0.5 Å from their sites, and its energy falls by 31 meV per atom, which is too far for the search to follow hops between those sites. That rests on structures that the potential relaxed and DFT didn't.", "The remaining notes are on the crystal's structure and ground state.", "Its Eu has a moment of about 6 μB, which marks it as trivalent, or nearly so. The real trivalent ion has no moment in its ground state, since its orbital moment, which is left out here, cancels its spin. r²SCAN also puts its one empty majority-spin 4f level at or just above the Fermi level, which closes any real gap or makes it far too narrow.", "The magnetic order is undecided, since the lowest states are too close to rank with confidence.", "r²SCAN puts europium's filled 4f states too high, which often closes a gap, and then makes its magnetic order unreliable. In that functional the crystal's electrons nearly fill whole bands, so the real one may well be a semiconductor."]}, "run_times": {"this_property": ["The learned potential PET-OMat, relaxations and nudged elastic bands for an interstitial's hops, unfinished (69 atoms): 63 s on 16 vCPUs (AMD EPYC)."]}}